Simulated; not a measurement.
{"property": "adsorption energy", "adsorbate": "XeF2", "adsorbate_name": "xenon difluoride", "adsorbate_formula": "F2Xe", "surface": "Mo(110), with half a layer of O in threefold hollows (2×1)", "series": ["Adsorption of fluorinating gases on Mo(110), with half a layer of O in threefold hollows (2×1), changing the gas", "Adsorption of XeF2 on metals with adsorbed O, changing the metal, with its usual cover of O", "Adsorption of XeF2 on the metals, nitrides and oxides that meet in selective deposition, changing the surface"], "definition": "The energy of the slab with one adsorbate, less those of the relaxed clean slab and the free adsorbate, so that a negative one means binding. It has no zero-point, thermal or spin–orbit term.", "method": "Plane-wave PAW DFT, with a dipole correction and Gaussian smearing of 0.2 eV, extrapolated to none. r²SCAN+rVV10 relaxed the slabs at a cutoff of 570 eV with a Γ-centred 3×3 mesh. rev-vdW-DF2 and vdW-DF2 each relaxed the lowest structure and its references again, with no search of its own (so a looser form may be lower in it) and with the slab scaled to its own lattice, at 510 eV (570 for vdW-DF2). The free adsorbate is in a box, at Γ with 0.01 eV of smearing. The DFT code's cutoffs are the middle of a smooth edge, and its single points have its search for lower electronic states. The slab's runs have no spin.", "slab": "The slab was cut from the bulk crystal, with 4 atomic layers. The lowest 2 are held at the bulk's places. Its cell has 64 Mo and 8 O, and one adsorbate on one side, which is 0.89 per nm².", "search": "The learned potential PET-MAD with D3 and another learned potential proposed poses from 208 starts and 24 further moves. DFT took a few steps in 11 trials, and went on to relax 5. The search was for the whole molecule, and didn't look for its reactions, whose products may lie much lower. Starts were put in contact, so a barrier may lie between the gas and a structure here.", "known_errors": "This sort of face wasn't checked against measurements. On others r²SCAN+rVV10 mostly bound small adsorbates too strongly, with mean errors of 23% for atoms, radicals and CO on bare metals, 31% for other molecules there and 41% on bare conducting compounds. Against the RPA on its own structures, on Cu, Ru, Mo and TiN, r²SCAN+rVV10 bound molecules more strongly by 0.42 eV on average (44%, in 38 cases), and atoms and radicals by 0.45 eV (12%, in 17). rev-vdW-DF2 did so by 21% and 13%. In 70 random cases, two searches that were at least as thorough as this one differed by over 0.05 eV in five (by up to 1.2 eV, or about 50%), and in a sixth only one of them found a minimum with the molecule whole. So a lower structure is missed in a few per cent or more. In 25 cases, 1.3 to 2 times the area moved the energy by 0.02 eV on average (1%), and 0.19 at most. On ten metallic faces two more held layers moved CO's and O's energies by 0.06 eV on average (2%), and by 0.13 at most.", "notes": ["The pattern of O is borrowed from W(110)."], "outcome": "No start stayed whole when DFT relaxed it, even one that began with no bond to the surface, so there is no value for the whole adsorbate. The rest is for the lowest product of those starts or of the same at other sites, which needn't be the lowest that there is.", "energy_of_that_product_eV": {"r²SCAN+rVV10": -7.01, "rev-vdW-DF2": -6.24, "vdW-DF2": -6.21}, "agreement": "The 3 functionals agree on the sign. They span 0.80 eV, or 11% of r²SCAN+rVV10's value.", "in_r²SCAN+rVV10": {"geometry": {"about": "A bond here is a distance within 0.4 Å of the sum of two covalent radii, or 0.3 Å with H.", "binding": "It is split into Xe (with no bond to the surface) and 2 × F (bonded to the surface's Mo). Within the adsorbate 2 Xe–F bonds opened.", "bonds_to_the_surface": {"adsorbate F (which had bonds to 1 Xe) to surface Mo (which had 1 O among its neighbours)": {"ang": [2.1, 2.12, 2.31, 2.36], "bond_index_ICOBI": [0.28, 0.27, 0.16, 0.14]}, "adsorbate F (which had bonds to 1 Xe) to surface Mo (which had 2 O among its neighbours)": {"ang": [2.26, 2.28], "bond_index_ICOBI": [0.17, 0.16]}}, "height_of_its_lowest_F_over_the_outermost_O_ang": 0.31, "largest_move_in_the_slab_but_for_H_ang": {"Mo": 0.11}, "shortest_distance_to_its_periodic_images_ang": 5.4}, "rVV10's_term_within_the_whole_eV": -0.36, "bader_charges_e": {"net_on_the_adsorbate's_atoms": -1.4, "at_its_closest_bonds_before_and_after": {"surface Mo (which had 2 O among its neighbours)": [0.62, 0.79], "adsorbate F (which had bonds to 1 Xe)": [-0.6, -0.72], "surface Mo (which had 1 O among its neighbours)": [0.37, 0.63]}}, "dipole_of_the_free_adsorbate_debye": 0.0, "work_function_clean_and_covered_eV": [5.17, 5.28], "d_band_centre_of_the_clean_site_from_the_fermi_level_eV": {"Mo": -0.37}, "other_relaxed_structures": [{"binding": "It is split into Xe (with no bond to the surface) and 2 × F (bonded to the surface's Mo). Within the adsorbate 2 Xe–F bonds opened.", "energy_from_the_same_zero_eV": -6.82}], "structure": {"about": "In Å, from the slab's nearest atom, with z along the outward normal.", "cell_ang": [[10.891, 0.0, 0.0], [-3.63, 10.268, 0.0], [0.0, 0.0, 29.0]], "adsorbate": ["Xe -2.29 3.41 3.67", "F -1.20 0.91 1.47", "F -3.01 6.09 1.46"], "nearest_atoms_of_the_slab": ["Mo 0.00 0.00 0.00", "Mo -1.82 5.14 0.00", "Mo -2.68 0.02 0.01", "Mo -4.50 5.15 0.01", "Mo -2.81 7.88 0.01", "Mo -0.99 2.74 0.01", "O -0.39 6.05 1.13", "O 1.42 0.92 1.14", "O -5.89 6.10 1.13", "O -4.08 0.97 1.14", "O -1.29 8.64 1.15", "O 0.53 3.50 1.15", "O -3.18 -1.62 1.15", "Mo -5.43 7.73 0.00", "O -5.00 3.51 1.15", "Mo -3.61 2.60 0.00", "Mo -3.57 6.45 -2.21", "Mo -1.75 1.32 -2.21", "Mo 0.09 7.68 0.02", "Mo 1.91 2.54 0.02"]}}, "as_the_other_functionals_relaxed_it": {"rev-vdW-DF2": {"lattice_longer_by_percent": 0.1, "bond_from_its_F_to_Mo_ang": 2.11}, "vdW-DF2": {"lattice_longer_by_percent": 2.7, "bond_from_its_F_to_Mo_ang": 2.16}}, "orbital_levels_from_the_vacuum_eV": {"about": "An empty level within 1.2 eV of the vacuum is left out.", "r²SCAN+rVV10": {"free_adsorbate": {"highest_filled": -8.55, "lowest_empty": -3.85}}}, "runs_below": "They are those on the slab with its adsorbate, and any that ran out of memory. The references' had like inputs, and are left out with their warnings. The first steps were stopped after six on purpose, which the DFT code can call a failure.", "run_times": ["relaxations with a learned potential, and not DFT (75 atoms): 31 s on one shared H100.", "search for poses with the learned potential PET-MAD-S 1.6.0 and D3 (75 atoms): 446 s on 16 vCPUs (AMD EPYC).", "r²SCAN+rVV10 first steps from several poses in the DFT code, 3 runs (75 atoms): 1,284 to 1,657 s each on 8 vCPUs (AMD EPYC, Intel Xeon).", "r²SCAN+rVV10 relaxation, 6 runs (75 atoms): 520 to 6,176 s each on 8 vCPUs (AMD EPYC, Intel Xeon).", "r²SCAN+rVV10 single point, 2 runs (75 atoms): 223 to 556 s each on 16 vCPUs (AMD EPYC, Intel Xeon).", "run in the DFT code that needed more memory, 2 runs: 353 to 526 s each on 8 vCPUs (AMD EPYC, Intel Xeon).", "rev-vdW-DF2 relaxation (75 atoms): 360 s on 8 vCPUs (AMD EPYC).", "rev-vdW-DF2 single point (75 atoms): 93 s on 16 vCPUs (Intel Xeon).", "vdW-DF2 relaxation (75 atoms): 348 s on 16 vCPUs (Intel Xeon).", "vdW-DF2 single point (75 atoms): 219 s on 16 vCPUs (Intel Xeon)."]}